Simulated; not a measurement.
{"film": "amorphous In–Zn oxide (In:Zn = 1:3)", "defect": "a doubly ionised oxygen vacancy", "series": "Oxygen vacancies in whole cells of amorphous In–Ga–Zn oxides, from film to film", "method": "Plane-wave PAW DFT in our DFT code, at the one k-point (¼, ¼, ¼) and at the film's own fixed lattice. r²SCAN found the structures, with the middle of a smooth cutoff at 330 eV in the searches and then at 540 eV. HSE06, DD-PBE0 and HISS are single points at those structures, at 510 eV. DD-PBE0 has 1/ε∞ = 0.252 of exact exchange, by the film's calculated ε∞, and HISS is a double range-separated hybrid. An even number of electrons was relaxed without spin, and then tested for a lower magnetic state in r²SCAN, but not in the hybrids. \"HSE06, relaxed\" has each structure converged again in HSE06. The search alone was at the k-point (½, ½, ½). A site is named by the metals about its O in the perfect film. A vacancy's site is the O's place that is left over when all O are matched to those by the least movement. The vacancy was relaxed at every O, and again with each near O halfway into it. Further starts came from a learned potential, which relaxed nine hard shakes at every O, and annealed the 16 lowest sites for 16 ps at up to 900 K. The neutral vacancy was relaxed at every O and about the lowest ionised forms, with metals drawn together, but had no anneal of its own, which may raise the level. A neutral form counts only if it keeps its electrons, though one that gives them to the conduction band may lie lower. A minimum or a hop wasn't kept if its atoms that move over 0.5 Å (16 or more, for a neutral form) form a chain across the cell, and so join their own images. A glass can relax for good when it's disturbed. So at low or limiting minima the defect was undone and the film relaxed, and any gain of over 0.05 eV was added back there, and at each minimum that is nearer to that film than to the first. That test can miss a gain, so a low site may still owe some of its depth to one. It can also find a gain that a form hadn't taken, which puts that form too high. A vacancy's O was put back in its own place and in other holes, 24 of them for the lowest sites. A minimum's chain across the cell was counted from the first film. But once the search had ended, up to two refused minima of charge +2 were tested further, if they lay over 0.05 eV under the lowest and had no chain as counted from a film that had relaxed for good. Each was kept if it stayed that low after more tests for a gain, and also after allowing for its change against plain vacancies in a cell four times as large. A gain that those tests found was also added back at any kept minimum that is nearer to its film than to every earlier one. The table's energies are r²SCAN single points at 540 eV on the search's structures. An O's lowest minimum may also be one that the search for hops came upon, and the low sites were searched hardest. The cell's lowest were relaxed again at 540 eV. A linear fit of ours, of the hybrids' energies to interatomic distances, then picked any further minima of charge +2 that a hybrid might put under the lowest, and up to three of those were converged too. One was passed over if it lay in another relaxed film, or if its own or a neighbour's undoing showed a gain in r²SCAN, or by that fit one of over half its depth in a hybrid. No value is the fit's. A formation energy has the Fermi level at the same method's conduction edge, with the atoms at rest, counts O from ½O₂ and H from ½H₂, and has Kumagai and Oba's correction for a charge's images, as the mean over the cell's converged structures at that charge. The level is the Fermi level at which the lowest forms that were found at the two charges tie, wherever they lie in the cell. It's counted from that edge, so one in the gap is negative. Lengths, charges and harmonic wavenumbers are r²SCAN's. In, Ga and Zn count as bonded to O within 2.65, 2.35 and 2.5 Å, and to H within 2.45, 2.2 and 2.25. A bond to O is broken or made if it passes that by 0.15 Å on both sides.", "film's_making": "The film is modelled by 7 cubic, periodic and stoichiometric cells of 153 atoms, with no surface and no hydrogen of their own. A learned potential cooled each from a melt, at 30 K/ps from 1,900 to 700 K, at no pressure. Most compositions were cooled more slowly, but those like this one then tend to crystallise. 3 more of this film's cells were dropped for beginning to crystallise. r²SCAN relaxed the cells to zero pressure, though a cube keeps a shear stress of about 1 GPa, and aged them: it put a vacancy (neutral, and +2) or a proton at each O, or a hydride beside each metal atom, relaxed, undid that and relaxed again, and kept any form that was over 0.04 eV lower with no O–O or metal–metal bond. A wider search can still find lower ones. A sputtered or ALD film isn't made so, and its structure may differ.", "known_errors": "In six cells of different compositions, r²SCAN's search for the ionised vacancy went on with more starts at every O, about 65% more hops and a longer anneal at 1,000 K, which lowered the lowest site in two, by 0.05 and 0.15 eV (2 and 10% of the long-range barrier). None of those cells was of lowered density. A minimum that is nearer to several relaxed films than to the first takes the greatest of their gains, which may be too much. At the search's own sites every method takes r²SCAN's gain, which the lowest has in about a third of the cells. Some of a site's depth in a hybrid may be a gain of the film's that r²SCAN lacks. The remaining tests were of defects at single sites in such films. Forms in five compositions were relaxed again in cells eight times as large, in r²SCAN at the lower cutoff and with no new search. Some bare vacancies then gave their electrons to the band, and fell by 0.4 to 1.5 eV (30% of r²SCAN's gap or more), so the small cell can hold forms that a film wouldn't. They were all three neutral ones whose filled level lay within 0.3 eV of the conduction edge, three of 13 from there to 0.7, and seven of nine at +1 within 0.6, but none of 13 deeper forms. With electrons kept at the defect, 39 levels moved by 0.05 eV (root mean square; 4% of that gap), and 81 formation energies by 0.06, but 20 others, in which more than five atoms move over 0.5 Å, by 0.18 (15%). At the same structures, 16 r²SCAN levels differed in VASP by 0.04 eV, and 40 formation energies by 0.07 (root mean squares; 3 and 5% of the gap). From each method's conduction edge, 29 levels lay on average 0.57 eV higher in r²SCAN than in the RPA with G₀W₀'s edge, and 0.40 higher in HSE06 (19 and 14% of G₀W₀'s gap). DD-PBE0's and HISS's differed from the RPA's by 2 and 5% of it (root mean squares), though their gaps are 17% wider.", "lab_check": "We found no measured thermodynamic level or formation energy of this defect in an amorphous film, so those and their trends with composition are unchecked. In crystalline ZnO, each method makes the vacancy deep, with no stable +1 charge, as is observed. Its filled level's depth there was 32% (1.0 eV) less than its absorption peak's energy in HSE06, which misses our bar of 0.8 eV, and 9 to 11% less in DD-PBE0 and HISS. With no bar set, 53 neutral vacancies' filled levels in amorphous InGaZnO₄ were compared with the mean optical depths of states in two sorts of transistor, which were put down to vacancies only by comparison with DFT. On average HSE06's were 17 and 31% too shallow, DD-PBE0's 36 and 13% too deep, and HISS's within 15%. HSE06's gap of amorphous InGaZnO₄ is 21% under measured ones, and DD-PBE0's and HISS's are 8 to 9% over.", "cell": {"name": "cell 6", "atoms": "In18 Zn54 O81", "side_Å": 12.46, "film's_density_g/cm³": 6.03, "defects_per_cm³": "5e+20"}, "table_in_r²SCAN": {"columns": "the O that was taken out and its metals; after a plain relaxation, the O whose place is vacant, the furthest move of an atom in Å and the energy; and the energy of the lowest minimum that was found with the first O's place vacant. Energies are in eV, over the table's lowest.", "rows": ["72 InZn3 72 0.6 2.64 2.63", "73 Zn3 73 1.0 1.46 1.46", "74 In2Zn2 139 1.6 2.03 2.20", "75 InZn3 75 0.8 2.09 2.09", "76 InZn3 76 1.3 1.40 1.40", "77 Zn4 77 1.3 2.11 2.00", "78 In2Zn2 78 1.2 2.16 1.91", "79 Zn4 79 0.7 2.26 2.22", "80 InZn3 80 0.5 1.77 1.13", "81 InZn3 114 2.0 1.40 1.82", "82 In2Zn2 82 0.6 0.28 0.00", "83 Zn4 83 0.9 1.75 1.43", "84 Zn4 84 1.2 0.73 0.58", "85 InZn3 85 0.7 2.02 2.02", "86 In3Zn 86 0.5 2.59 2.59", "87 InZn3 87 1.1 1.37 1.31", "88 InZn3 88 1.1 2.37 2.37", "89 In3Zn 89 0.9 1.16 1.04", "90 In2Zn 90 0.7 2.68 2.46", "91 InZn3 101 1.8 0.99 0.67", "92 InZn3 92 1.0 1.78 1.74", "93 In4 93 0.5 2.96 2.93", "94 InZn3 82 2.7 0.28 2.50", "95 InZn3 82 3.0 0.28 3.56", "96 InZn3 143 1.7 1.69 2.64", "97 InZn3 97 0.7 2.17 2.06", "98 InZn2 98 0.8 1.93 1.09", "99 InZn3 99 0.7 1.75 0.88", "100 Zn4 100 0.8 1.54 1.15", "101 InZn3 101 1.0 0.99 0.21", "102 Zn4 102 1.7 1.74 0.81", "103 Zn4 103 0.8 2.37 2.31", "104 Zn4 104 1.3 1.26 0.95", "105 InZn3 87 2.8 1.37 3.24", "106 InZn3 106 0.6 1.54 1.54", "107 In2Zn2 107 0.6 2.27 2.27", "108 InZn3 108 1.0 1.80 1.64", "109 Zn4 91 1.7 1.67 0.86", "110 In2Zn2 110 0.8 1.94 1.94", "111 InZn3 111 1.0 2.22 2.22", "112 In2Zn2 112 0.6 2.56 2.56", "113 In3Zn 113 0.5 2.07 2.05", "114 InZn2 114 1.0 1.40 1.40", "115 In2Zn2 115 0.7 2.40 2.40", "116 In3Zn 116 1.5 1.28 0.65", "117 In3Zn 117 1.0 1.89 1.78", "118 InZn3 82 2.1 0.28 0.62", "119 In2Zn2 119 1.2 2.70 2.70", "120 Zn4 120 1.0 1.23 0.30", "121 InZn3 121 1.3 1.24 1.01", "122 Zn4 122 0.6 2.95 2.84", "123 Zn4 123 0.7 2.36 2.33", "124 InZn3 124 0.6 3.54 3.10", "125 InZn3 125 0.9 1.77 1.77", "126 InZn2 126 1.6 0.97 0.63", "127 InZn3 82 1.6 0.80 0.90", "128 InZn3 128 0.7 2.61 2.61", "129 Zn4 129 0.5 2.23 1.67", "130 Zn3 130 1.0 1.40 1.12", "131 In2Zn2 131 0.8 1.84 1.84", "132 Zn3 132 1.2 2.21 2.21", "133 In2Zn 133 0.7 1.25 1.14", "134 Zn4 134 0.8 2.02 2.02", "135 Zn4 135 0.8 1.62 1.53", "136 In4 136 1.0 1.30 1.13", "137 InZn3 137 0.8 3.51 3.51", "138 In2Zn2 138 0.8 1.60 0.85", "139 InZn3 139 1.3 2.03 1.91", "140 InZn3 140 0.7 2.48 2.29", "141 In3Zn 141 0.5 2.89 2.76", "142 In3Zn 142 1.0 0.95 0.63", "143 In2Zn2 143 0.6 1.69 1.69", "144 InZn3 144 1.1 1.01 0.92", "145 Zn4 145 0.8 2.13 1.37", "146 InZn3 146 1.3 1.59 1.54", "147 InZn2 147 1.0 2.35 2.23", "148 InZn3 148 0.8 1.57 1.57", "149 InZn3 149 0.8 1.71 1.65", "150 InZn2 150 0.5 1.75 1.60", "151 In2Zn2 151 0.7 2.67 2.37", "152 In2Zn2 152 0.5 1.33 1.31"], "after_a_plain_relaxation": {"mean_eV": 1.8, "standard_deviation_eV": 0.68, "mean_by_metals_eV": {"InZn2": "1.68 at 5 sites", "Zn3": "1.69 at 3 sites", "InZn3": "1.70 at 33 sites", "In3Zn": "1.83 at 7 sites", "Zn4": "1.87 at 16 sites", "In2Zn2": "1.96 at 13 sites"}}}, "cell's_gap_eV": {"r²SCAN": 0.94, "HSE06": 2.08, "DD-PBE0": 2.78, "HISS": 2.96, "HSE06, relaxed": 2.11}, "lowest_at_charge_+2": [{"site": "O 82 (In2Zn2)", "its_metals_in_the_perfect_film_(and_how_many_O_each_has)": "Zn at 1.96 Å (4 O), Zn at 2.03 Å (4 O), In at 2.17 Å (6 O), In at 2.18 Å (5 O)", "film's_change": {"furthest_move": "Zn by 1.14 Å", "move_over_0.5_Å": "7 Zn, 3 In and 5 O", "bonds_broken": "1 In–O and 4 Zn–O", "bonds_made": "3 In–O and 4 Zn–O"}, "atoms_within_3.5_Å_xyz": "O 1.04 0.66 1.53; Zn -0.87 -1.92 0.54; O 2.00 -0.88 -1.02; Zn 2.19 -0.86 0.88; In 0.97 0.42 -2.28; O -1.10 0.95 -2.31; O -1.02 -1.25 2.24; Zn 1.49 2.33 0.79; In -0.68 0.73 2.76; O 1.50 2.25 -1.25; O -2.44 -1.66 -0.48; Zn 1.14 -2.61 -1.57; O 0.07 -1.59 -2.85; O 0.24 -3.30 0.04; O -3.02 1.49 0.23; In -2.05 -1.08 -2.53", "formation_energy_eV": {"r²SCAN": 1.21, "HSE06": 1.47, "DD-PBE0": 2.11, "HISS": 2.58, "HSE06, relaxed": 1.52}}, {"site": "O 82 (In2Zn2)", "its_metals_in_the_perfect_film_(and_how_many_O_each_has)": "Zn at 1.96 Å (4 O), Zn at 2.03 Å (4 O), In at 2.17 Å (6 O), In at 2.18 Å (5 O)", "film's_change": {"furthest_move": "In by 0.93 Å", "move_over_0.5_Å": "2 In, 6 O and 5 Zn", "bonds_broken": "1 In–O and 3 Zn–O", "bonds_made": "2 In–O and 3 Zn–O"}, "atoms_within_3.5_Å_xyz": "O 0.93 0.71 1.50; Zn -0.94 -1.96 0.47; O 2.05 -0.85 -0.98; Zn 2.09 -0.84 0.92; In 1.04 0.43 -2.27; In -1.03 0.80 2.32; O -1.04 0.94 -2.29; O -1.06 -1.26 2.17; O -2.44 1.39 0.52; Zn 1.43 2.39 0.81; O 1.51 2.27 -1.23; O -2.51 -1.61 -0.50; Zn 1.21 -2.59 -1.55; O 0.12 -1.57 -2.84; O 0.26 -3.29 0.02; In -1.98 -1.11 -2.53", "formation_energy_eV": {"r²SCAN": 1.36, "HSE06": 1.64, "DD-PBE0": 2.28, "HISS": 2.77, "HSE06, relaxed": 1.67}}], "lowest_at_charge_0,_from_201_starts": [{"site": "O 98 (InZn2)", "trapped_electrons": {"of_the_highest_filled_level": "In with 3 O has 15% (and gains 0.65 e), Zn with 3 O has 11% (and gains 0.28 e), Zn with 4 O has 9% (and gains 0.22 e)", "closest_of_those_metals": "In–Zn at 2.59 Å, against 2.93 in the perfect film"}, "film's_change": {"furthest_move": "In by 0.47 Å"}, "atoms_within_3.5_Å_xyz": "In 0.42 1.48 0.48; Zn 0.09 -1.16 1.33; Zn -1.79 0.38 -0.31; O 0.73 1.97 -1.66; O -1.71 -0.98 -1.88; O 0.44 -2.75 0.29; Zn -0.59 -2.49 -1.36; O 1.10 -1.69 -2.09; In 1.22 0.30 -2.82; O -2.11 1.21 2.03; O 3.02 -0.87 0.42; O -2.11 2.16 -1.08; O -1.63 -1.75 2.18; O 2.03 1.74 1.82; Zn 2.20 -2.31 -0.56; O 1.24 -0.94 2.93", "formation_energy_eV": {"r²SCAN": 2.87, "HSE06": 2.59, "DD-PBE0": 2.6, "HISS": 2.96, "HSE06, relaxed": 2.59}}, {"site": "O 118 (InZn3)", "trapped_electrons": {"of_the_highest_filled_level": "Zn with 3 O has 14% (and gains 0.39 e), Zn with 3 O has 14% (and gains 0.39 e), In with 4 O has 8% (and gains 0.36 e)", "closest_of_those_metals": "Zn–Zn at 2.67 Å, against 3.39 in the perfect film"}, "film's_change": {"furthest_move": "Zn by 0.72 Å", "move_over_0.5_Å": "2 Zn and 1 O", "bonds_made": "1 Zn–O"}, "atoms_within_3.5_Å_xyz": "Zn 0.61 -0.26 1.17; Zn 0.45 1.16 -1.08; In -1.76 -0.27 -0.40; O -0.70 -1.37 -1.94; O 1.99 -1.62 0.21; Zn 1.10 -2.15 -1.41; O 2.05 1.03 1.66; O -0.09 -1.37 2.53; O -2.40 1.50 0.62; Zn 2.98 0.01 -0.03; O 2.39 1.55 -1.15; O -2.09 -2.29 0.17; O -0.47 2.93 -1.21; O 0.53 1.07 -3.15; Zn -0.96 -2.88 1.68", "formation_energy_eV": {"r²SCAN": 3.06, "HSE06": 2.88, "DD-PBE0": 2.9, "HISS": 3.38, "HSE06, relaxed": 2.87}}], "level_(+2/0)_from_the_conduction_edge_eV": {"r²SCAN": 0.83, "HSE06": 0.56, "DD-PBE0": 0.24, "HISS": 0.19, "HSE06, relaxed": 0.53}, "methods_agree_on_its_sign": true, "notes": ["The defect was undone at 68 minima of charge +2, and gains of up to 1.22 eV were added back at 42 of all 535.", "At 540 eV, 1 of the search's low minima became the same structure as another, which is counted once."], "run_times": ["rough r²SCAN relaxations of a search, in our DFT code, 104 runs (152 atoms): 69 to 1,247 s each on 4 vCPUs (AMD EPYC, Intel Xeon).", "relaxations with a learned potential, and not DFT, 2 runs (152 atoms): 24 to 26 s each on one shared H100.", "anneals by molecular dynamics, and relaxations with a learned potential, and not DFT, 2 runs (152 atoms): 357 to 358 s each on one shared H100.", "r²SCAN single points at the search's sites, with the search for lower states, in our DFT code, 6 runs (152 atoms): 1,235 to 9,173 s each on 8 vCPUs (AMD EPYC, Intel Xeon).", "r²SCAN relaxation and single point, in our DFT code, 9 runs (152 to 153 atoms): 140 to 802 s each on 8 vCPUs (AMD EPYC, Intel Xeon).", "single points in HSE06, DD-PBE0, HISS, with the search for lower states, in our DFT code, 15 runs (152 atoms): 36 to 56 s each on one H100.", "HSE06 relaxation and single point, in our DFT code, 8 runs (152 atoms): 20 to 30 s each on one H100.", "single points in HSE06, DD-PBE0, HISS, with the search for lower states, in our DFT code (153 atoms): 36 s on one H200.", "HSE06 relaxation and single point, in our DFT code (153 atoms): 17 s on one H200.", "rough r²SCAN relaxations of a search, in our DFT code (153 atoms): 47 s on 8 vCPUs (AMD EPYC).", "single points in r²SCAN, HSE06, DD-PBE0, HISS, with the search for lower states, in our DFT code (153 atoms): 91 s on one H200.", "single points in HSE06, with the search for lower states, in our DFT code (153 atoms): 29 s on one H200.", "the whole cell's rough r²SCAN force constants, by finite differences, in our DFT code, 11 runs (152 atoms): 102 to 140 s each on one H100.", "r²SCAN saddle search and single point, in our DFT code, 7 runs (152 atoms): 150 to 497 s each on 8 vCPUs (AMD EPYC, Intel Xeon).", "HSE06 saddle search and single point, in our DFT code, 7 runs (152 atoms): 23 to 31 s each on one H100.", "the molecule O₂ in each method, in our DFT code (2 atoms): 72 s on one H200."]}